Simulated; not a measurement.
{"formula": "Mg3Zn5Ga6", "space_group": "Pmmn", "property": "electric field gradients and quadrupole couplings", "method": {"name": "r²SCAN", "program": "dft", "known_error": "In our tests on 74 crystals, 83 quadrupole couplings of various elements lay typically 10% from the measured ones, and within 25% four times in five, though small ones can be far off."}, "notes": ["The gradients are for atoms at rest. Vzz is the tensor's principal value of largest size. A coupling is the size of eQVzz/h, for the isotope's tabulated quadrupole moment Q (Stone, IAEA, INDC(NDS)-0833, 2021). A site's number counts its element's sites in the structure's order."], "caution": "Some of these results are doubtful; see the notes after them.", "structure": {"origin_choice": 2, "cell": {"a": 4.02, "b": 11.809, "c": 10.036}, "sites": [["Mg", "2a", 0.25, 0.25, 0.2648], ["Mg", "4e", 0.25, 0.5423, 0.2513], ["Zn", "2a", 0.25, 0.25, 0.7474], ["Zn", "4e", 0.25, 0.1015, 0.5374], ["Zn", "4e", 0.25, 0.617, 0.8727], ["Ga", "2b", 0.25, 0.75, 0.0773], ["Ga", "2b", 0.25, 0.75, 0.4342], ["Ga", "4e", 0.25, 0.0904, 0.9645], ["Ga", "4e", 0.25, 0.5986, 0.6263]], "relaxed_in": "r²SCAN", "starting_structure": "a calculated one from the Alexandria database"}, "values": {"sites": {"Mg1": {"Vzz_1e21_V_per_m2": 1.11, "asymmetry": 0.03, "isotope": "25Mg", "quadrupole_coupling_size_MHz": 5.36, "highest_NQR_line_MHz": 1.61}, "Mg2": {"Vzz_1e21_V_per_m2": 0.3, "asymmetry": 0.66, "isotope": "25Mg", "quadrupole_coupling_size_MHz": 1.43, "highest_NQR_line_MHz": 0.4}, "Zn1": {"Vzz_1e21_V_per_m2": 1.58, "asymmetry": 0.75, "isotope": "67Zn", "quadrupole_coupling_size_MHz": 4.66, "highest_NQR_line_MHz": 1.28}, "Zn2": {"Vzz_1e21_V_per_m2": -2.0, "asymmetry": 0.99, "isotope": "67Zn", "quadrupole_coupling_size_MHz": 5.89, "highest_NQR_line_MHz": 1.56}, "Zn3": {"Vzz_1e21_V_per_m2": -2.57, "asymmetry": 0.02, "isotope": "67Zn", "quadrupole_coupling_size_MHz": 7.57, "highest_NQR_line_MHz": 2.27}, "Ga1": {"Vzz_1e21_V_per_m2": 1.42, "asymmetry": 0.79, "Vzz_axis": "along a", "isotope": "69Ga", "quadrupole_coupling_size_MHz": 5.89, "highest_NQR_line_MHz": 3.23}, "Ga2": {"Vzz_1e21_V_per_m2": -2.26, "asymmetry": 0.75, "Vzz_axis": "along b", "isotope": "69Ga", "quadrupole_coupling_size_MHz": 9.34, "highest_NQR_line_MHz": 5.09}, "Ga3": {"Vzz_1e21_V_per_m2": 3.94, "asymmetry": 0.69, "Vzz_axis": "at 77° to its shortest bond (to Zn)", "isotope": "69Ga", "quadrupole_coupling_size_MHz": 16.3, "highest_NQR_line_MHz": 8.77}, "Ga4": {"Vzz_1e21_V_per_m2": -1.59, "asymmetry": 0.53, "Vzz_axis": "at 30° to its shortest bond (to Zn)", "isotope": "69Ga", "quadrupole_coupling_size_MHz": 6.56, "highest_NQR_line_MHz": 3.43}}}, "ground_state": {"method": "r²SCAN", "program": "dft", "energy_above_hull_meV_per_atom": 53, "magnetic_order": "none"}, "notes_on_the_results": {"notes": ["At Ga1, a coarser mesh of k-points changes the gradient by 12%.", "At Ga2, a coarser mesh of k-points changes the gradient by 12%.", "At Ga3, a coarser mesh of k-points changes the gradient by 6%.", "At Ga4, a coarser mesh of k-points changes the gradient by 13%.", "By Löwdin's projections, Ga2's p orbital along the axis of Vzz holds 1.02 electrons, and the two across it 1.01 each on average; Ga3's p orbital along the axis of Vzz holds 0.80 electrons, and the two across it 0.97 each on average; Ga4's p orbital along the axis of Vzz holds 1.14 electrons, and the two across it 1.08 each on average. These counts move charge from anions to cations, so they compare only between sites with like neighbours, and to about 0.03 electron. In our tests an imbalance of under 0.2 electron followed the gradient poorly.", "At Mg1, Mg2, Zn1, Zn2 and Zn3, a coarser mesh of k-points may change the gradient by up to a quarter, or by 0.04 × 10²¹ V/m² where it is small.", "Where the asymmetry is near 1, Vzz's sign and axis say little.", "The remaining notes are on the crystal's structure and ground state.", "The crystal's relaxation moved far from the starting structure."]}, "run_times": {"this_property": ["r²SCAN single point with electric field gradients, 2 runs (28 atoms): 35 s (108 k-points) and 52 s (216 k-points) on 16 vCPUs (Intel Xeon).", "r²SCAN single point (28 atoms, 192 k-points): 57 s on 16 vCPUs (Intel Xeon).", "Together these used 38 vCPU-minutes."]}}